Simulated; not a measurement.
{"fragment": "AlHCl2", "formula": "AlHCl2", "face": "W(110)", "about": "Part of a network of reactions for the thermal atomic layer deposition of W on itself. The slab was cut from the crystal at rev-vdW-DF2's lattice (a = 3.172 Å), and is 6.7 Å thick, with its lowest 50% of atoms held. In rev-vdW-DF2's tests of this slab with Cl, CO and an adatom, a finer k-mesh than the energies' moved an energy of adsorption by up to 0.04 eV (2.1%), a wider cell (where the site was the same) by 0.010 eV (0.5%), and more held layers by 0.02 eV (0.8%), where the percentages are of those energies' mean size.", "method": "Plane-wave PAW DFT. rev-vdW-DF2 made the structures and vibrations, from starts that learned potentials proposed, and r²SCAN+rVV10, optB88-vdW and RPBE are single points on those structures. optB88-vdW is close kin to rev-vdW-DF2, so their agreement shows little, and RPBE has no dispersion, so it binds large fragments too weakly. A star marks what is adsorbed. Each fragment is alone in its cell on a clean face, where a film that grows is crowded and rough. Energies are electronic, with no zero-point energy unless they say so. The slab is W64, with its lowest 32 atoms held, in a cell of 1.14 nm² by 25 Å, with a dipole correction. Its k-mesh is 3×3 for structures and 3×3 for energies, which are extrapolated from a Gaussian smearing of 0.2 eV. Each energy had a search for lower electronic states. rev-vdW-DF2's also tested for a magnet, and the other methods have spin only where it found one. Free molecules and solids were relaxed in rev-vdW-DF2 too, in cells and meshes of their own, and each method has one cutoff for them and the slab. Atoms count as bonded within 1.22 times the sum of their covalent radii plus 0.1 Å, and hollows of different stacking aren't told apart. Wavenumbers are with the slab held still, so by the reduced mass the stretch of a bond to one of its atoms is too low, by up to about half where that atom is much the lighter.", "search": "The learned potential PET-MAD relaxed 112 starts, which were made by docking it at random sites. It then tried 64 changes to the lowest. Another learned potential relaxed 144 more starts. DFT relaxed 5 of the proposed structures.", "known_errors": ["Against 9 binding energies of H, O and small molecules on Ru, Rh and Ir, derived from measurements, the mean absolute error was 0.33 eV (29% of the mean size) in rev-vdW-DF2, 0.49 (43%) in r²SCAN+rVV10, 0.33 (29%) in optB88-vdW and 0.29 (25%) in RPBE. In rev-vdW-DF2, all of them were too strong. RPBE's error is mostly that of NH₃ and two alkanes, which it binds too weakly or not at all. In rev-vdW-DF2, 7 differences between them of over 0.2 eV (0.61 on average) were 25% off, and 100% had the right sign. So rev-vdW-DF2 missed our pass mark (0.2 eV and 25%, with differences under 50% off and 85% right in sign). Trends between faces are barely tested. No measured case had a halogen, a precursor or a large ligand, or was on Mo or a compound.", "In all 26 whole reactions that were checked against tabulated enthalpies (of metal halides, carbonyls and RuO₄), all four methods put the way from the gaseous precursor to the film too far uphill, by a mean 1.6 to 1.9 eV a molecule (47% to 57% of the mean size). Their spread doesn't show this error, and how it's shared among the steps is unknown.", "A random 75 early fragments were searched again, about three times as hard and from another seed. In rev-vdW-DF2 that found a state over 0.1 eV lower (3% of a mean formation energy) in 6 of them, by at most 0.8 eV. The larger ones among them had had about 50 to 65 starts on PET-MAD, where later ones have 112."], "first_starts_that_became_something_else_on_PET-MAD": {"AlHCl* + Cl*": 33, "AlCl* + Cl* + H*": 21, "Al* + 2 Cl* + H*": 10, "AlH* + 2 Cl*": 7, "others": 6}, "adsorption_energy_eV": {"reaction": "AlHCl2(g) → AlHCl2*", "rev-vdW-DF2": -2.97, "r²SCAN+rVV10": -3.38, "optB88-vdW": -2.87, "RPBE": -2.14, "range": "1.24 eV, 44% of their mean size (0.51 eV without RPBE)", "signs": "agree"}, "formation_energy_eV": {"reaction": "Al(solid) + 2 HCl(g) → AlHCl2* + 0.5 H2(g)", "rev-vdW-DF2": -4.64, "r²SCAN+rVV10": -5.06, "optB88-vdW": -4.78, "RPBE": -3.76, "range": "1.30 eV, 29% of their mean size (0.42 eV without RPBE)", "signs": "agree"}, "desorption": {"about": "Whole, by detailed balance with an ideal gas, assuming that every collision sticks with no barrier, on 15 sites a nm². It may react sooner. The adsorbate's atoms vibrate harmonically on a rigid slab, with imaginary modes and those under 50 cm⁻¹ raised to that, which understates the entropy of what is loosely bound.", "°C": [200, 300, 400], "rev-vdW-DF2_zero_point_change_on_adsorbing_eV": 0.03, "free_energy_of_adsorption_at_10_Pa_eV": {"rev-vdW-DF2": [-1.68, -1.43, -1.17], "r²SCAN+rVV10": [-2.09, -1.83, -1.58], "optB88-vdW": [-1.58, -1.32, -1.07], "RPBE": [-0.85, -0.59, -0.34]}, "log10_rate_constant_per_s": {"rev-vdW-DF2": [-14.0, -8.7, -5.0], "r²SCAN+rVV10": [-18.3, -12.2, -8.0], "optB88-vdW": [-12.9, -7.8, -4.2], "RPBE": [-5.1, -1.3, 1.3], "range": [13.2, 10.9, 9.3], "range_without_RPBE": [5.4, 4.4, 3.8]}}, "in_rev-vdW-DF2": {"bonded": "Al to 3 W; Cl to 2 W; H to 1 W", "bonds_to_the_slab_Å": {"Al1–W(s)": [2.66, 2.7, 2.99], "Cl2–W(s)": [2.6, 2.64], "H4–W(s)": [1.84]}, "own_bonds_Å": {"Al1–Cl2": 2.44, "Al1–Cl3": 2.11, "Al1–H4": 1.8}, "bader_charge_e": -0.42, "bader_charges_e": {"Al1": 1.67, "Cl2": -0.69, "Cl3": -0.8, "H4": -0.6}, "work_function_eV": {"clean": 5.02, "with_it": 5.3}, "d_band_centre_of_the_bonded_atoms_when_clean_eV": 0.0, "largest_move_of_a_slab_atom_Å": 0.07, "wavenumbers_cm-1": "49 51 104 110 148 179 196 249 480 541 1046 1522", "poses_and_their_eV_above_it_on_the_structures_mesh": [["Al to 3 W; Cl to 2 W; H to 1 W", 0.0], ["Al to 4 W; Cl to 1 W; H to 1 W", 0.15], ["Al to 3 W; Cl to 1 W; H to 1 W", 0.18], ["Al to 3 W; Cl to 1 W (×2); H to 1 W", 0.31]], "structure_Å": "Al1 0.00 0.00 2.23; Cl2 2.44 0.00 2.25; Cl3 -0.53 0.23 4.25; H4 0.15 -1.75 1.82; W(s) -1.05 1.17 0.02; W(s) -0.17 -1.49 0.03; W(s) 1.68 1.18 0.06; W(s) 2.66 -1.43 0.04"}, "run_times": ["a search for a fragment's poses with the learned potential PET-MAD (68 atoms): 324 s on 16 vCPUs (AMD EPYC).", "relaxations with a learned potential, and not DFT (68 atoms): 21 s on one shared H100.", "rev-vdW-DF2 relaxation of a slab, 6 runs (64 to 68 atoms): 78 to 422 s each on 16 vCPUs (AMD EPYC, Intel Xeon).", "rev-vdW-DF2 single point on a slab, with a search for lower electronic states, 3 runs (64 to 68 atoms): 122 to 596 s each on 16 vCPUs (AMD EPYC, Intel Xeon).", "r²SCAN+rVV10 single point on a slab, with a search for lower electronic states, 2 runs (64 to 68 atoms): 151 to 235 s each on 16 vCPUs (AMD EPYC, Intel Xeon).", "optB88-vdW single point on a slab, with a search for lower electronic states, 2 runs (64 to 68 atoms): 45 to 199 s each on 16 vCPUs (AMD EPYC, Intel Xeon).", "RPBE single point on a slab, with a search for lower electronic states, 2 runs (64 to 68 atoms): 29 to 167 s each on 16 vCPUs (AMD EPYC, Intel Xeon).", "rev-vdW-DF2 force constants of an adsorbate by finite differences in the DFT code (68 atoms): 563 s on 16 vCPUs (AMD EPYC)."]}